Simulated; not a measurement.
{"formula": "CsGdCoO3", "space_group": "Cmcm", "property": "band gap", "method": {"name": "HSE06, without phonons or spin–orbit coupling", "program": "dft", "known_error": "In our tests on 44 magnetic insulators of 3d metals, HSE06 missed the measured gap, mostly an edge of absorption, by 0.7 eV on average, and was usually too wide."}, "notes": ["Excitations within a partly filled d shell can absorb light far below this gap.", "HSE06 with spin–orbit coupling isn't set up here for magnets.", "Coordinates of k are in the reciprocal axes of the conventional cell.", "The remaining notes are on the crystal's structure and ground state.", "r²SCAN+U can choose the wrong magnetic order, or give one to a crystal that really has none."], "caution": "The crystal's structure or ground state is in some doubt; see the notes after the results.", "values": {"band_gap_eV": 2.54, "gap_type": "direct", "valence_top_at": "zone-boundary point k = (0.5, 0.5, 0)", "conduction_bottom_at": "zone-boundary point k = (0.5, 0.5, 0)", "least_direct_gap_eV": 2.54, "band_gap_with_spin_orbit_eV": null, "sizes_of_the_largest_moments_within_atomic_spheres_μB": {"Gd": 6.87, "Co": 2.43, "O": 0.13}}, "structure": {"cell": {"a": 3.608, "b": 13.264, "c": 9.322}, "sites": [["Cs", "4c", 0, 0.2725, 0.25], ["Gd", "4a", 0, 0, 0], ["Co", "4c", 0, 0.5471, 0.25], ["O", "4c", 0, 0.9704, 0.25], ["O", "8f", 0, 0.3974, 0.5595]], "relaxed_in": "r²SCAN+U (U = 2.3 eV on Co)", "starting_structure": "a calculated one from the Open Quantum Materials Database"}, "ground_state": {"method": "r²SCAN+U", "program": "dft", "energy_above_hull_meV_per_atom": 32, "band_gap_eV": 1.6, "magnetic_order": "ferrimagnetic", "kind_of_order_is_decided_in_this_method": false}, "notes_on_the_results": {"notes": ["Both edges belong to the majority spin.", "The remaining notes are on the crystal's structure and ground state.", "The magnetic order is undecided, since the lowest states are too close to rank with confidence."]}, "run_times": {"this_property": ["HSE06 single point with band energies (12 atoms, 48 k-points, bands at 1 k-point, spin-polarised): 50 s on 16 vCPUs (Intel Xeon)."]}}